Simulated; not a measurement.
{"formula": "TiVO3", "space_group": "R-3", "property": "altermagnetism and spin splitting", "method": {"name": "r²SCAN+U (U = 1.4 eV on Ti and 1 eV on V)", "program": "dft", "known_error": "Its classing of a given order agreed with a second analysis for all 137 antiferromagnets in our tests, so it is as sure as the calculated order and structure."}, "notes": ["The remaining notes are on the crystal's structure and ground state.", "In our tests on oxides, the gap in r²SCAN with a U missed measured ones by 0.5 eV on average, and was about as often too wide as too narrow.", "r²SCAN+U can choose the wrong magnetic order, or give one to a crystal that really has none."], "structure": {"cell": {"a": 5.081, "c": 14.08}, "sites": [["Ti", "6c", 0, 0, 0.1466], ["V", "6c", 0, 0, 0.3465], ["O", "18f", 0.0177, 0.3162, 0.7542]], "relaxed_in": "r²SCAN+U (U = 1.4 eV on Ti and 1 eV on V)", "starting_structure": "a calculated one from the Materials Project"}, "values": {"is_altermagnet": false, "largest_spin_moment_within_a_sphere_μB": 2.05}, "ground_state": {"method": "r²SCAN+U", "program": "dft", "energy_above_hull_meV_per_atom": 0, "magnetic_order": "antiferromagnetic"}, "notes_on_the_results": {"notes": ["In the calculated order, spins are opposed in all of the V–V pairs at 2.96 Å. The real crystal's pattern can be another.", "It isn't an altermagnet, since a translation takes one spin's atoms to the other's, which makes the two spins' bands the same at every k-point. None of the orders that were searched is one."]}}